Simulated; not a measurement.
{"formula": "Hf3Cu4Sn2", "space_group": "P-62m", "property": "Bader charges", "method": {"name": "r²SCAN, with Bader's analysis of the density", "program": "our DFT code", "known_error": "In our tests on over 100 crystals, our DFT code's and VASP's mean charges of an element differed by 0.01 e in the median, and by about 0.3 e at most, in perchlorates, where our DFT code's match a calculation with all the electrons."}, "notes": ["Sites are numbered by element in the order of the structure's list, and are given only where an element's atoms differ by 0.05 e or more.", "A Bader charge is not an oxidation state: in a salt it's usually smaller, and in an alloy it also counts how the atoms share the space.", "Our own script averages the atoms' charges, and gives any maximum of the density on a bond between two like atoms of a non-metal or metalloid to those atoms.", "Electrons between the atoms, as in an electride, count as an atom's unless the density has a maximum there.", "The values leave out spin–orbit coupling."], "structure": {"cell": {"a": 6.53, "c": 4.202}, "sites": [["Hf", "3f", 0.3963, 0, 0], ["Cu", "1a", 0, 0, 0], ["Cu", "3g", 0.7755, 0, 0.5], ["Sn", "2d", "1/3", "2/3", 0.5]], "relaxed_in": "r²SCAN", "starting_structure": "a calculated one from the Alexandria database"}, "values": {"mean_charges_e": {"Hf": 1.43, "Cu": -0.48, "Sn": -1.19}, "charges_of_unlike_sites_e": {"Cu1": -0.72, "Cu2": -0.4}, "mean_basin_volumes_Å3": {"Hf": 15.7, "Cu": 14.9, "Sn": 24.3}}, "ground_state": {"method": "r²SCAN", "program": "our DFT code", "energy_above_hull_meV_per_atom": 62, "magnetic_order": "none"}, "run_times": {"this_property": ["Our DFT code, r²SCAN single point with Bader charges (9 atoms, 768 k-points): 32 s on 4 vCPUs (AMD EPYC)."]}}